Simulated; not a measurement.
{"formula": "Ni3RuSi2", "space_group": "Pmc2_1", "property": "Mössbauer parameters", "of": {"nucleus": "99Ru"}, "method": {"name": "r²SCAN", "program": "dft", "known_error": "In our tests its isomer shifts missed 11 measured ones by 0.06 mm/s on average, of a range of 1.9."}, "notes": ["The parameters are for atoms at rest. Velocities are for the γ ray of 89.4 keV. The coupling is eQVzz, for the excited level's tabulated quadrupole moment Q of +231 mb (Stone, IAEA, INDC(NDS)-0833, 2021).", "The isomer shift is against Ru metal, from the density at the nucleus by a straight line that is fitted to the measured shifts of 11 sites. Four of those are complex ions, which we calculated in salts of our own choice. We haven't compared this nucleus's calculated couplings with measured ones."], "structure": {"cell": {"a": 3.601, "b": 6.882, "c": 5.538}, "sites": [["Ni", "2a", 0, 0.0732, 0], ["Ni", "2a", 0, 0.3024, 0.3926], ["Ni", "2b", 0.5, 0.1849, 0.6869], ["Ru", "2b", 0.5, 0.4332, 0.0719], ["Si", "2a", 0, 0.374, 0.7901], ["Si", "2b", 0.5, 0.124, 0.2836]], "relaxed_in": "r²SCAN", "starting_structure": "a calculated one from the Alexandria database"}, "values": {"sites": {"Ru": {"isomer_shift_mm_per_s": -0.5, "quadrupole_coupling_mm_per_s": -0.24, "Vzz_1e21_V_per_m2": -3.13, "asymmetry": 0.79, "Vzz_axis": "towards a neighbouring Si"}}}, "ground_state": {"method": "r²SCAN", "program": "dft", "energy_above_hull_meV_per_atom": 0, "magnetic_order": "none"}, "notes_on_the_results": {"notes": ["By Löwdin's projections, Ru's d orbitals hold 7.55 electrons, and dxy + dx²−y² − (dxz + dyz)/2 − dz² is −0.06, with z along the axis of Vzz. These counts move charge from anions to cations, so they compare only between sites with like neighbours, and to about 0.03 electron. A positive imbalance makes Vzz more positive, but uneven p orbitals, which aren't counted, often outweigh it."]}, "run_times": {"this_property": ["r²SCAN single point with electric field gradients (12 atoms, 1,386 k-points): 40 s on 16 vCPUs (AMD EPYC).", "r²SCAN single point with electric field gradients (12 atoms, 660 k-points): 90 s on 4 vCPUs (AMD EPYC).", "r²SCAN single point (12 atoms, 660 k-points): 1.7 min on 4 vCPUs (AMD EPYC).", "Together these used 24 vCPU-minutes."]}}